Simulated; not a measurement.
{"formula": "RbMgVCl6", "space_group": "C2", "property": "effective masses", "method": {"name": "r²SCAN+U+rVV10 without spin–orbit coupling or phonons, as the bare bands' conductivity masses, averaged over each edge's carriers at 300 K", "program": "The DFT code and BoltzTraP2 26.3.1"}, "notes": ["A carrier's mass is the harmonic mean over directions.", "The distance to the next band is the least at one k-point, among the states within 0.1 eV of the edge.", "A density-of-states mass is that of one band with both spins which would hold as many carriers.", "The moments are held in their order, which a real crystal may have lost at 300 K. Another order, even of nearly the same energy, can halve or double a heavy mass.", "Values are capped at 50 mₑ. A heavier mass is only rough, and the interpolation's noise can make it far too light.", "These masses can depend strongly on the U, and with the same U two codes differed by a quarter in one of our tests. Real carriers in such a crystal may hop as small polarons, which are left out.", "Coordinates of k are in the reciprocal axes of the conventional cell.", "The remaining notes are on the crystal's structure and ground state.", "The crystal's structure is within 0.1 Å of space group P312.", "In our tests on five chlorides and bromides, the gap in r²SCAN with a U was up to 1.5 eV too narrow.", "r²SCAN+U+rVV10 can choose the wrong magnetic order, or give one to a crystal that really has none.", "With a U, an order of the d orbitals can distort a crystal far more than it really does."], "caution": "Some of these results are doubtful; see the notes after them.", "structure": {"cell": {"a": 6.334, "b": 10.97, "c": 7.238, "beta": 90.32}, "sites": [["Rb", "2a", 0, 0, 0], ["Mg", "2b", 0, 0.3332, 0.5], ["V", "2b", 0, 0.6675, 0.5], ["Cl", "4c", 0.1258, 0.5052, 0.6944], ["Cl", "4c", 0.1759, 0.8119, 0.6921], ["Cl", "4c", 0.1914, 0.1805, 0.6909]], "relaxed_in": "r²SCAN+U+rVV10 (U = 1 eV on V)", "starting_structure": "a calculated one from the Alexandria database"}, "values": {"electron_mass_mₑ": 12, "electron_masses_by_direction_mₑ": {"at 2° from the normal to the bc plane": 6.6, "along b": 9.7, "at 2° from c": "over 50"}, "electron_density_of_states_mass_mₑ": 5.8, "effective_density_of_conduction_states_at_300_K_per_cm3": 3.5e+20, "conduction_bottom_at": "zone-boundary point k = (0, 1, 0)", "distance_to_the_next_conduction_band_of_its_spin_eV": 1.47, "distance_to_the_conduction_bottom_of_the_other_spin_eV": 1.21, "hole_mass_mₑ": 16, "hole_masses_by_direction_mₑ": {"along b": 8.1, "at 24° from [10−1]": 23, "at 16° from [101]": 42}, "hole_density_of_states_mass_mₑ": 11, "effective_density_of_valence_states_at_300_K_per_cm3": 9.3e+20, "valence_top_at": "zone-boundary point k = (0.5, 0.5, −0.5)", "distance_to_the_next_valence_band_of_its_spin_eV": 0.0, "distance_to_the_valence_top_of_the_other_spin_eV": 1.01}, "ground_state": {"method": "r²SCAN+U+rVV10", "program": "dft", "energy_above_hull_meV_per_atom": 23, "magnetic_order": "ferromagnetic", "kind_of_order_is_decided_in_this_method": false}, "notes_on_the_results": {"notes": ["Electrons, whose edge lies at the zone-boundary point k = (0, 1, 0): 6.64 mₑ at 2° from the normal to the bc plane, 9.66 along b and 160 at 2° from c, with a harmonic mean of 11.5. Their density-of-states mass, that of one band with both spins which would hold as many carriers as all their valleys do, is 5.83 mₑ. At the edge's own wavevector, the next band of its spin lies 1.65 eV higher. Among the states within 0.1 eV of the edge, that vertical distance falls to about 1.47 eV. The other spin's edge lies about 1.21 eV higher.", "The gap of these bands, 1.56 eV, is well under HSE06's, 3.01, but HSE06 can overstate the gaps of such compounds, so either may be the nearer.", "The remaining notes are on the crystal's structure and ground state.", "The crystal's relaxation began in space group P312 with 9 atoms in the primitive cell, and didn't keep that symmetry.", "The magnetic order is undecided, since the lowest states are too close to rank with confidence.", "The gap depends on the order: in r²SCAN+U+rVV10 and on the same k-points, another state, with opposed spins and no net moment, has a gap that is 0.09 eV wider."], "on_the_method": {"known_error": "We have no test on magnets or on bands as narrow as its electrons' and holes', whose masses depend strongly on the functional and the U, and whose real carriers often hop as small polarons."}}, "run_times": {"this_property": ["r²SCAN+U+rVV10 single point with band energies, 5 runs (9 atoms, 144 k-points, spin-polarised): from 20 s (bands at 72 k-points) to 41 s (bands at 320 k-points) on 16 vCPUs, summing to 2.5 min.", "BoltzTraP2, band interpolation and Boltzmann transport (9 atoms, 3 bands, 368 irreducible k-points): 5 s on 4 vCPUs (AMD EPYC).", "Together these used 41 vCPU-minutes."]}}